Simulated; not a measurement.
{"material": "amorphous Si₀.₇Ca₀.₃O₁.₇ on GaAs", "family": "amorphous insulators on silicon, germanium and other cubic channels", "design": {"channel": "GaAs", "host": "Si", "guest": "Ca", "share": 0.3, "nitrogen": 0}, "what": "one periodic stack of amorphous Si₀.₇Ca₀.₃O₁.₇ and GaAs(001), with two interfaces", "formula": "Ca16Ga48As40O102Si37", "method": "A stack is periodic, with two abrupt interfaces on GaAs(001), and has no native oxide, interlayer, hydrogen or fixed charge. Both of the channel's faces end in Ga. The insulator has just enough extra anions to take the electrons of the faces' cut bonds. The insulator was melted and quenched between the faces by the learned potential PET-MAD, with every mass set to 25 u, under restraints that keep the channel whole, its back bonds free of anions, the anions apart and the film unpolarised. Then r²SCAN relaxed it for up to about eight steps at one k-point, with the channel's inner planes held, and lined up the two sides by the potentials at their atoms. The insulator's edges are medians over 6 cells of the glass alone, which PET-MAD quenched and r²SCAN relaxed. They are from PBE0 with 1/ε∞ of exact exchange, in one snapshot of PET-MAD's zero-point and 300 K vibrations. The channel's edges are HSE06's at r²SCAN's lattice, with the valence edge raised as spin–orbit coupling raises r²SCAN's. The code is our DFT code, but for the channel's lattice and spin–orbit shift and the glass's ε∞, which are VASP's.", "check_against_measurements": {"summary": "This method failed its check, against internal photoemission from one group on 12 channels and photoemission from seven groups on silicon. Between channels, a change in the insulator's conduction edge over the channel's valence edge was 0.68 eV off (root mean square), where 0.5 was allowed and predicting no change gives 0.70. A change of insulator was 0.69 eV off for electrons, against 0.64, and 0.87 for holes, against 0.92. Without silica, both were about twice as far off as predicting no change. Against internal photoemission, the conduction edges of insulators other than silica lay 0.5 eV too low on silicon, on average, and 0.5 eV too high on germanium. Barriers for holes were 0.7 eV too high on average, and Al₂O₃'s and HfO₂'s on silicon 0.9 to 2.3 eV too high. Nine of the alloy channels weren't compared, SiGe among them. The channel's gap, which the barrier for electrons subtracts, is unchecked, as are the density, the permittivity and the bonds.", "properties": {}}, "caveats": ["The potential feels no long-range field, and it sets where the ions near the interface end up, and so the interface's dipole. Melting eight pairs again in r²SCAN moved their mean barriers by up to 0.7 eV, and the standard errors leave that out.", "A stack has a gap if r²SCAN gives it over 0.3 eV at its one k-point. The others are averaged in, and the mean is unsound if they are the majority.", "By our own rule, a cell is partly crystallised if its cations' strongest Bragg peak is over half a perfect crystal's. Glassy ones have 0.15 to 0.4 of it, and some lie between.", "The hybrid's gaps of these glasses can miss those of real films by about 2 eV either way. Silica's is 9.9 eV against a measured 8.9 (Afanas'ev and Stesmans, 2000)."], "this_stack": {"electron_barrier_ev": 1.949, "hole_barrier_ev": 5.043, "r2scan_gap_at_one_k_point_ev": 1.44}, "mean_of_all_stacks": {"electron_barrier_ev": 2.799, "hole_barrier_ev": 4.192, "percent_with_a_gap": 100.0}, "partly_crystallised": false, "strongest_bragg_peak_of_the_cations": 0.209, "mean_atom_of_the_channel_faces": {"bonds_to_insulator_anions": 2.188, "bonds_to_insulator_cations": 0.062, "bonds_along_the_face": 0.0, "share_with_under_four_bonds": 0.0}, "largest_force_left_ev_angstrom": 0.166, "quench_ps": 13.8, "structure_from_learned_potential": {"lattice_angstrom": [[11.336, 0.0, 0.0], [0.0, 11.336, 0.0], [0.0, 0.0, 34.433]], "sites_fractional": [["Ga", 0.9836, 0.9902, 0.4052], ["Ga", 0.2739, 0.2914, 0.3991], ["Ga", 0.9906, 0.4713, 0.4261], ["Ga", 0.2724, 0.7774, 0.4166], ["Ga", 0.4716, 0.0058, 0.4166], ["Ga", 0.8006, 0.2818, 0.414], ["Ga", 0.5024, 0.4762, 0.4047], ["Ga", 0.7819, 0.7582, 0.4126], ["As", 0.1207, 0.3999, 0.3687], ["As", 0.3728, 0.126, 0.3676], ["As", 0.1287, 0.8707, 0.3717], ["As", 0.3874, 0.6375, 0.3732], ["As", 0.6409, 0.3657, 0.3667], ["As", 0.8745, 0.1313, 0.3677], ["As", 0.6225, 0.8786, 0.3785], ["As", 0.8937, 0.6254, 0.3717], ["Ga", 0.0064, 0.2566, 0.3287], ["Ga", 0.2483, 0.9994, 0.3289], ["Ga", 0.0034, 0.7489, 0.3287], ["Ga", 0.2571, 0.5152, 0.3298], ["Ga", 0.506, 0.2503, 0.3283], ["Ga", 0.7436, 0.0016, 0.3308], ["Ga", 0.5073, 0.7553, 0.3306], ["Ga", 0.7564, 0.5064, 0.33], ["As", 0.125, 0.125, 0.2881], ["As", 0.375, 0.375, 0.2881], ["As", 0.125, 0.625, 0.2881], ["As", 0.375, 0.875, 0.2881], ["As", 0.625, 0.125, 0.2881], ["As", 0.875, 0.375, 0.2881], ["As", 0.625, 0.625, 0.2881], ["As", 0.875, 0.875, 0.2881], ["Ga", 0.0, 0.0, 0.2469], ["Ga", 0.25, 0.25, 0.2469], ["Ga", 0.0, 0.5, 0.2469], ["Ga", 0.25, 0.75, 0.2469], ["Ga", 0.5, 0.0, 0.2469], ["Ga", 0.75, 0.25, 0.2469], ["Ga", 0.5, 0.5, 0.2469], ["Ga", 0.75, 0.75, 0.2469], ["As", 0.125, 0.375, 0.2058], ["As", 0.375, 0.125, 0.2058], ["As", 0.125, 0.875, 0.2058], ["As", 0.375, 0.625, 0.2058], ["As", 0.625, 0.375, 0.2058], ["As", 0.875, 0.125, 0.2058], ["As", 0.625, 0.875, 0.2058], ["As", 0.875, 0.625, 0.2058], ["Ga", 0.0, 0.25, 0.1646], ["Ga", 0.25, 0.0, 0.1646], ["Ga", 0.0, 0.75, 0.1646], ["Ga", 0.25, 0.5, 0.1646], ["Ga", 0.5, 0.25, 0.1646], ["Ga", 0.75, 0.0, 0.1646], ["Ga", 0.5, 0.75, 0.1646], ["Ga", 0.75, 0.5, 0.1646], ["As", 0.125, 0.125, 0.1235], ["As", 0.375, 0.375, 0.1235], ["As", 0.125, 0.625, 0.1235], ["As", 0.375, 0.875, 0.1235], ["As", 0.625, 0.125, 0.1235], ["As", 0.875, 0.375, 0.1235], ["As", 0.625, 0.625, 0.1235], ["As", 0.875, 0.875, 0.1235], ["Ga", 0.0083, 0.9973, 0.0822], ["Ga", 0.2471, 0.2514, 0.0774], ["Ga", 0.0028, 0.4939, 0.0802], ["Ga", 0.2492, 0.7478, 0.0831], ["Ga", 0.5042, 0.0018, 0.0814], ["Ga", 0.7486, 0.2517, 0.0804], ["Ga", 0.5034, 0.495, 0.0825], ["Ga", 0.7512, 0.7502, 0.0838], ["As", 0.1165, 0.3733, 0.0347], ["As", 0.3885, 0.1264, 0.0349], ["As", 0.1417, 0.8776, 0.0383], ["As", 0.3756, 0.6205, 0.0453], ["As", 0.6279, 0.3849, 0.0345], ["As", 0.8852, 0.1276, 0.0438], ["As", 0.6441, 0.887, 0.0448], ["As", 0.8744, 0.6269, 0.0418], ["Ga", 0.9748, 0.2334, 0.9885], ["Ga", 0.3124, 0.958, 0.9966], ["Ga", 0.9921, 0.7663, 0.0037], ["Ga", 0.2668, 0.4933, 0.9995], ["Ga", 0.4816, 0.289, 0.9915], ["Ga", 0.8032, 0.9904, 0.998], ["Ga", 0.5123, 0.7548, 0.0145], ["Ga", 0.7191, 0.5532, 0.9971], ["Si", 0.656, 0.1275, 0.4776], ["O", 0.8712, 0.1728, 0.6058], ["Si", 0.9495, 0.1266, 0.7352], ["O", 0.8652, 0.6284, 0.6244], ["O", 0.9549, 0.1575, 0.8902], ["Ca", 0.1328, 0.2183, 0.8128], ["O", 0.1269, 0.6033, 0.8929], ["O", 0.0533, 0.0504, 0.6368], ["Ca", 0.5755, 0.7607, 0.5954], ["Si", 0.2977, 0.3777, 0.7276], ["O", 0.2588, 0.4715, 0.4971], ["Si", 0.1756, 0.567, 0.8507], ["O", 0.6239, 0.1817, 0.5199], ["Ca", 0.5535, 0.3183, 0.7758], ["Si", 0.4874, 0.7701, 0.8276], ["O", 0.373, 0.0724, 0.5101], ["O", 0.0606, 0.0813, 0.4388], ["O", 0.0746, 0.1987, 0.5027], ["Ca", 0.2789, 0.2371, 0.9316], ["O", 0.8874, 0.017, 0.7106], ["O", 0.7485, 0.2131, 0.4573], ["O", 0.8253, 0.9626, 0.9044], ["O", 0.3465, 0.8375, 0.5164], ["O", 0.8266, 0.828, 0.517], ["O", 0.2157, 0.2467, 0.4472], ["Si", 0.8695, 0.7702, 0.6343], ["Si", 0.0823, 0.332, 0.7156], ["O", 0.5135, 0.7182, 0.7842], ["O", 0.8184, 0.448, 0.4274], ["Si", 0.3309, 0.993, 0.836], ["O", 0.2265, 0.7987, 0.9194], ["O", 0.3391, 0.9237, 0.4466], ["O", 0.6029, 0.8487, 0.8385], ["O", 0.5904, 0.9591, 0.5836], ["Si", 0.3096, 0.7174, 0.5382], ["O", 0.3462, 0.3689, 0.9768], ["O", 0.8412, 0.2198, 0.742], ["O", 0.7032, 0.4042, 0.7284], ["Ca", 0.2026, 0.9854, 0.7447], ["O", 0.9541, 0.3992, 0.7133], ["Ca", 0.6486, 0.3826, 0.5412], ["O", 0.7663, 0.8437, 0.6134], ["O", 0.5801, 0.2495, 0.8618], ["O", 0.0482, 0.1943, 0.707], ["O", 0.4451, 0.0799, 0.8398], ["O", 0.6284, 0.9153, 0.7663], ["O", 0.3621, 0.5036, 0.7214], ["Si", 0.0635, 0.6087, 0.7941], ["Si", 0.8579, 0.7663, 0.7817], ["Si", 0.9372, 0.8827, 0.7088], ["O", 0.5004, 0.4627, 0.8116], ["Si", 0.8401, 0.9248, 0.4836], ["O", 0.0542, 0.9529, 0.9095], ["Si", 0.5746, 0.1076, 0.857], ["O", 0.9839, 0.3043, 0.4374], ["Si", 0.0196, 0.1545, 0.6048], ["O", 0.3937, 0.281, 0.7383], ["Si", 0.7727, 0.2705, 0.6232], ["Si", 0.2896, 0.7535, 0.6294], ["O", 0.7798, 0.4055, 0.6037], ["O", 0.4738, 0.6606, 0.8579], ["Si", 0.8269, 0.4046, 0.9347], ["O", 0.2484, 0.0205, 0.9499], ["O", 0.4068, 0.6144, 0.5301], ["O", 0.9487, 0.8266, 0.7511], ["O", 0.5017, 0.2595, 0.9355], ["Si", 0.6832, 0.9318, 0.8104], ["O", 0.1961, 0.3744, 0.6884], ["O", 0.814, 0.8738, 0.81], ["O", 0.3263, 0.7448, 0.5841], ["O", 0.1703, 0.3432, 0.7548], ["O", 0.028, 0.0872, 0.771], ["Si", 0.6871, 0.958, 0.9228], ["O", 0.3985, 0.3661, 0.4218], ["O", 0.9311, 0.0803, 0.9623], ["Si", 0.9412, 0.0401, 0.9176], ["O", 0.5914, 0.509, 0.4475], ["Ca", 0.4854, 0.7199, 0.9315], ["O", 0.0369, 0.7017, 0.9544], ["O", 0.0926, 0.6019, 0.7497], ["O", 0.1659, 0.6809, 0.8204], ["O", 0.2901, 0.4645, 0.5757], ["O", 0.0841, 0.2592, 0.947], ["O", 0.2226, 0.8823, 0.6332], ["O", 0.3755, 0.8579, 0.8272], ["Si", 0.745, 0.5486, 0.6125], ["O", 0.7595, 0.4778, 0.5005], ["O", 0.7988, 0.5415, 0.9472], ["O", 0.5371, 0.1127, 0.4508], ["O", 0.7981, 0.2853, 0.6694], ["O", 0.0427, 0.5453, 0.4718], ["O", 0.5538, 0.7536, 0.7119], ["O", 0.6546, 0.8205, 0.9204], ["Si", 0.7279, 0.5219, 0.4575], ["Si", 0.4501, 0.8464, 0.691], ["Si", 0.0886, 0.9152, 0.6435], ["O", 0.6703, 0.0687, 0.8229], ["Si", 0.1958, 0.9391, 0.9152], ["O", 0.5952, 0.6491, 0.981], ["O", 0.0402, 0.0749, 0.565], ["O", 0.0831, 0.2755, 0.6099], ["Si", 0.4481, 0.5139, 0.8504], ["O", 0.2517, 0.0484, 0.8024], ["O", 0.869, 0.8492, 0.9815], ["Si", 0.0302, 0.2769, 0.9032], ["O", 0.9309, 0.0187, 0.5031], ["O", 0.4157, 0.8419, 0.9795], ["Si", 0.0801, 0.2119, 0.4554], ["O", 0.5993, 0.0358, 0.8953], ["O", 0.3326, 0.8467, 0.7174], ["O", 0.5017, 0.4518, 0.8896], ["O", 0.8585, 0.7999, 0.681], ["O", 0.5145, 0.9644, 0.6801], ["Ca", 0.6555, 0.0196, 0.6436], ["O", 0.9303, 0.6641, 0.803], ["O", 0.8526, 0.3302, 0.9731], ["O", 0.2315, 0.666, 0.451], ["O", 0.1631, 0.9751, 0.5043], ["O", 0.0816, 0.4904, 0.8233], ["O", 0.261, 0.9928, 0.8768], ["Si", 0.8191, 0.3356, 0.7136], ["O", 0.1788, 0.6704, 0.5244], ["Ca", 0.2391, 0.6585, 0.7146], ["O", 0.6849, 0.0234, 0.9636], ["O", 0.4219, 0.7687, 0.6503], ["O", 0.6442, 0.5666, 0.6443], ["O", 0.2185, 0.6466, 0.6477], ["Ca", 0.495, 0.1116, 0.5625], ["O", 0.4544, 0.3784, 0.5276], ["Si", 0.1606, 0.6735, 0.9332], ["O", 0.7136, 0.9948, 0.4836], ["Ca", 0.8489, 0.6375, 0.5227], ["Si", 0.1761, 0.5847, 0.4845], ["Ca", 0.5685, 0.5367, 0.7013], ["O", 0.9362, 0.3875, 0.9035], ["O", 0.8778, 0.8868, 0.4388], ["O", 0.1448, 0.2813, 0.8755], ["Ca", 0.8396, 0.7373, 0.9294], ["O", 0.7683, 0.6616, 0.4562], ["O", 0.739, 0.7158, 0.7592], ["Si", 0.3051, 0.9584, 0.4946], ["Si", 0.5731, 0.3309, 0.9023], ["Ca", 0.3949, 0.2591, 0.4784], ["O", 0.3043, 0.5068, 0.8531], ["Si", 0.059, 0.0652, 0.5184], ["Si", 0.3531, 0.4765, 0.5351], ["O", 0.9986, 0.8245, 0.6217], ["O", 0.6496, 0.2084, 0.6124], ["O", 0.0731, 0.8922, 0.6915], ["O", 0.2555, 0.598, 0.9569], ["Si", 0.609, 0.777, 0.7547], ["Ca", 0.7767, 0.9783, 0.5616], ["O", 0.7027, 0.5991, 0.5707], ["O", 0.7069, 0.36, 0.913], ["Ca", 0.1742, 0.4449, 0.623]]}, "structure_after_r2scan": {"lattice_angstrom": [[11.336, 0.0, 0.0], [0.0, 11.336, 0.0], [0.0, 0.0, 34.433]], "sites_fractional": [["Ga", 0.979, 0.9903, 0.4068], ["Ga", 0.2721, 0.2825, 0.4021], ["Ga", 0.986, 0.453, 0.4246], ["Ga", 0.2689, 0.7729, 0.4166], ["Ga", 0.4643, 0.9961, 0.417], ["Ga", 0.7641, 0.2773, 0.4099], ["Ga", 0.4962, 0.474, 0.4102], ["Ga", 0.7763, 0.7555, 0.4101], ["As", 0.1207, 0.391, 0.3699], ["As", 0.3699, 0.1211, 0.3684], ["As", 0.1234, 0.869, 0.3727], ["As", 0.3869, 0.6348, 0.3749], ["As", 0.6264, 0.373, 0.3658], ["As", 0.8706, 0.1326, 0.3691], ["As", 0.619, 0.8766, 0.3784], ["As", 0.8926, 0.6213, 0.3714], ["Ga", 0.0043, 0.2535, 0.3289], ["Ga", 0.2446, 0.9963, 0.3291], ["Ga", 0.0013, 0.7473, 0.3285], ["Ga", 0.255, 0.5116, 0.3305], ["Ga", 0.4998, 0.2455, 0.3279], ["Ga", 0.744, 0.0011, 0.3308], ["Ga", 0.5051, 0.7527, 0.3305], ["Ga", 0.7559, 0.5069, 0.3293], ["As", 0.125, 0.125, 0.2881], ["As", 0.375, 0.375, 0.2881], ["As", 0.125, 0.625, 0.2881], ["As", 0.375, 0.875, 0.2881], ["As", 0.625, 0.125, 0.2881], ["As", 0.875, 0.375, 0.2881], ["As", 0.625, 0.625, 0.2881], ["As", 0.875, 0.875, 0.2881], ["Ga", 0.0, 0.0, 0.2469], ["Ga", 0.25, 0.25, 0.2469], ["Ga", 0.0, 0.5, 0.2469], ["Ga", 0.25, 0.75, 0.2469], ["Ga", 0.5, 0.0, 0.2469], ["Ga", 0.75, 0.25, 0.2469], ["Ga", 0.5, 0.5, 0.2469], ["Ga", 0.75, 0.75, 0.2469], ["As", 0.125, 0.375, 0.2058], ["As", 0.375, 0.125, 0.2058], ["As", 0.125, 0.875, 0.2058], ["As", 0.375, 0.625, 0.2058], ["As", 0.625, 0.375, 0.2058], ["As", 0.875, 0.125, 0.2058], ["As", 0.625, 0.875, 0.2058], ["As", 0.875, 0.625, 0.2058], ["Ga", 0.0, 0.25, 0.1646], ["Ga", 0.25, 0.0, 0.1646], ["Ga", 0.0, 0.75, 0.1646], ["Ga", 0.25, 0.5, 0.1646], ["Ga", 0.5, 0.25, 0.1646], ["Ga", 0.75, 0.0, 0.1646], ["Ga", 0.5, 0.75, 0.1646], ["Ga", 0.75, 0.5, 0.1646], ["As", 0.125, 0.125, 0.1235], ["As", 0.375, 0.375, 0.1235], ["As", 0.125, 0.625, 0.1235], ["As", 0.375, 0.875, 0.1235], ["As", 0.625, 0.125, 0.1235], ["As", 0.875, 0.375, 0.1235], ["As", 0.625, 0.625, 0.1235], ["As", 0.875, 0.875, 0.1235], ["Ga", 0.0072, 0.9972, 0.0824], ["Ga", 0.244, 0.2516, 0.0776], ["Ga", 0.0016, 0.4937, 0.0806], ["Ga", 0.2474, 0.7481, 0.0832], ["Ga", 0.502, 0.0025, 0.0817], ["Ga", 0.7464, 0.2523, 0.0809], ["Ga", 0.5017, 0.4947, 0.0826], ["Ga", 0.7511, 0.7492, 0.0841], ["As", 0.1087, 0.3691, 0.0348], ["As", 0.38, 0.1206, 0.035], ["As", 0.1342, 0.8736, 0.0383], ["As", 0.37, 0.6171, 0.0457], ["As", 0.6201, 0.378, 0.035], ["As", 0.8758, 0.1206, 0.0446], ["As", 0.639, 0.8837, 0.0454], ["As", 0.8677, 0.6203, 0.042], ["Ga", 0.957, 0.2244, 0.9892], ["Ga", 0.3016, 0.9509, 0.9967], ["Ga", 0.9826, 0.7607, 0.0045], ["Ga", 0.2597, 0.489, 0.0008], ["Ga", 0.4706, 0.2793, 0.9929], ["Ga", 0.7883, 0.9827, 0.9987], ["Ga", 0.5062, 0.7518, 0.0154], ["Ga", 0.7088, 0.5445, 0.9985], ["Si", 0.647, 0.1243, 0.478], ["O", 0.8448, 0.1498, 0.6045], ["Si", 0.9145, 0.0957, 0.7377], ["O", 0.8159, 0.6017, 0.6248], ["O", 0.9418, 0.1431, 0.8899], ["Ca", 0.0979, 0.1863, 0.8166], ["O", 0.1138, 0.5872, 0.8949], ["O", 0.0074, 0.0184, 0.6389], ["Ca", 0.5405, 0.7398, 0.5774], ["Si", 0.2587, 0.3566, 0.73], ["O", 0.2398, 0.4635, 0.4976], ["Si", 0.1489, 0.547, 0.8518], ["O", 0.607, 0.1847, 0.5186], ["Ca", 0.5246, 0.2913, 0.7774], ["Si", 0.4535, 0.7496, 0.8298], ["O", 0.3635, 0.0593, 0.5123], ["O", 0.0549, 0.0723, 0.443], ["O", 0.0816, 0.1823, 0.5071], ["Ca", 0.263, 0.2286, 0.9344], ["O", 0.8516, 0.9863, 0.714], ["O", 0.7381, 0.208, 0.4561], ["O", 0.8041, 0.9538, 0.9045], ["O", 0.338, 0.8233, 0.5194], ["O", 0.8148, 0.8174, 0.516], ["O", 0.2224, 0.2246, 0.4497], ["Si", 0.824, 0.7427, 0.6329], ["Si", 0.0462, 0.3017, 0.7173], ["O", 0.4715, 0.6996, 0.786], ["O", 0.8145, 0.434, 0.4281], ["Si", 0.3035, 0.9764, 0.8365], ["O", 0.2099, 0.7894, 0.9192], ["O", 0.333, 0.9129, 0.4491], ["O", 0.5704, 0.8263, 0.8402], ["O", 0.5597, 0.9402, 0.5785], ["Si", 0.2832, 0.7066, 0.5392], ["O", 0.3363, 0.362, 0.9785], ["O", 0.8067, 0.189, 0.7437], ["O", 0.6663, 0.3677, 0.7309], ["Ca", 0.17, 0.9664, 0.7445], ["O", 0.9176, 0.3671, 0.7151], ["Ca", 0.6304, 0.3974, 0.5345], ["O", 0.7256, 0.8181, 0.6105], ["O", 0.5595, 0.2276, 0.8629], ["O", 0.0155, 0.1624, 0.7099], ["O", 0.4204, 0.0602, 0.8404], ["O", 0.5954, 0.8899, 0.7678], ["O", 0.3151, 0.4859, 0.7245], ["Si", 0.0268, 0.5817, 0.7967], ["Si", 0.8178, 0.7331, 0.7829], ["Si", 0.8942, 0.851, 0.709], ["O", 0.4767, 0.4425, 0.8116], ["Si", 0.8321, 0.9203, 0.4844], ["O", 0.0326, 0.9383, 0.913], ["Si", 0.5501, 0.0858, 0.8581], ["O", 0.9977, 0.3029, 0.4456], ["Si", 0.9917, 0.128, 0.6071], ["O", 0.3614, 0.266, 0.7399], ["Si", 0.7413, 0.2398, 0.6235], ["Si", 0.2492, 0.7273, 0.6307], ["O", 0.7445, 0.3742, 0.6042], ["O", 0.4446, 0.6386, 0.8595], ["Si", 0.8073, 0.3919, 0.9348], ["O", 0.2336, 0.01, 0.9498], ["O", 0.3819, 0.6025, 0.5344], ["O", 0.9041, 0.787, 0.75], ["O", 0.487, 0.2445, 0.9372], ["Si", 0.6523, 0.9059, 0.8116], ["O", 0.1594, 0.3478, 0.6907], ["O", 0.781, 0.8439, 0.8109], ["O", 0.2852, 0.7306, 0.5853], ["O", 0.1332, 0.3139, 0.7569], ["O", 0.9925, 0.0567, 0.7739], ["Si", 0.6676, 0.9443, 0.924], ["O", 0.3931, 0.3623, 0.4259], ["O", 0.908, 0.0735, 0.9622], ["Si", 0.9207, 0.0285, 0.9183], ["O", 0.5924, 0.4848, 0.4543], ["Ca", 0.4682, 0.706, 0.934], ["O", 0.026, 0.6903, 0.9561], ["O", 0.0534, 0.5696, 0.7523], ["O", 0.1298, 0.6589, 0.821], ["O", 0.2548, 0.4493, 0.576], ["O", 0.0668, 0.2478, 0.9478], ["O", 0.1805, 0.8548, 0.6357], ["O", 0.3428, 0.8384, 0.8316], ["Si", 0.6984, 0.5135, 0.6155], ["O", 0.7738, 0.4886, 0.5022], ["O", 0.7834, 0.5291, 0.9478], ["O", 0.5292, 0.1012, 0.4516], ["O", 0.7664, 0.2535, 0.6702], ["O", 0.0343, 0.5498, 0.4675], ["O", 0.5136, 0.7292, 0.7137], ["O", 0.6395, 0.8059, 0.9221], ["Si", 0.7311, 0.5138, 0.4583], ["Si", 0.4081, 0.8183, 0.6924], ["Si", 0.045, 0.8835, 0.6444], ["O", 0.645, 0.0431, 0.8243], ["Si", 0.1751, 0.929, 0.916], ["O", 0.5865, 0.6423, 0.9828], ["O", 0.0319, 0.0551, 0.5679], ["O", 0.0569, 0.2456, 0.6171], ["Si", 0.4213, 0.4928, 0.8502], ["O", 0.2274, 0.0289, 0.8015], ["O", 0.8587, 0.8423, 0.9824], ["Si", 0.0136, 0.2644, 0.9039], ["O", 0.9252, 0.0082, 0.5055], ["O", 0.4066, 0.8358, 0.9805], ["Si", 0.0849, 0.2015, 0.4597], ["O", 0.5723, 0.0154, 0.8969], ["O", 0.2918, 0.8214, 0.7198], ["O", 0.4744, 0.4284, 0.8892], ["O", 0.8105, 0.7793, 0.6795], ["O", 0.47, 0.9372, 0.6807], ["Ca", 0.6107, 0.9783, 0.641], ["O", 0.8922, 0.6343, 0.8054], ["O", 0.8322, 0.3171, 0.9732], ["O", 0.2377, 0.6594, 0.4522], ["O", 0.1558, 0.9549, 0.5077], ["O", 0.0489, 0.4684, 0.8274], ["O", 0.2284, 0.986, 0.8762], ["Si", 0.7824, 0.303, 0.7145], ["O", 0.1547, 0.6638, 0.5223], ["Ca", 0.191, 0.637, 0.7151], ["O", 0.6673, 0.0118, 0.9645], ["O", 0.377, 0.7372, 0.6534], ["O", 0.6157, 0.5127, 0.6526], ["O", 0.1754, 0.6196, 0.6477], ["Ca", 0.4822, 0.1105, 0.5631], ["O", 0.4307, 0.3672, 0.5309], ["Si", 0.1484, 0.6632, 0.934], ["O", 0.7078, 0.9944, 0.4877], ["Ca", 0.8938, 0.6408, 0.5079], ["Si", 0.1678, 0.5785, 0.482], ["Ca", 0.5267, 0.504, 0.7057], ["O", 0.917, 0.3725, 0.9039], ["O", 0.8685, 0.8841, 0.4396], ["O", 0.1282, 0.27, 0.8764], ["Ca", 0.8234, 0.7251, 0.9319], ["O", 0.7631, 0.6541, 0.4525], ["O", 0.6955, 0.6839, 0.7623], ["Si", 0.2979, 0.945, 0.4965], ["Si", 0.5536, 0.3133, 0.9025], ["Ca", 0.3962, 0.2433, 0.48], ["O", 0.2774, 0.4859, 0.8509], ["Si", 0.0543, 0.0495, 0.5211], ["Si", 0.3269, 0.4624, 0.5371], ["O", 0.9572, 0.792, 0.622], ["O", 0.6218, 0.1683, 0.6148], ["O", 0.0302, 0.8571, 0.6922], ["O", 0.2489, 0.594, 0.9577], ["Si", 0.5693, 0.7524, 0.7562], ["Ca", 0.7491, 0.9613, 0.5608], ["O", 0.6383, 0.5624, 0.5762], ["O", 0.6862, 0.3513, 0.9123], ["Ca", 0.1425, 0.4192, 0.6242]]}, "definitions": "The barrier for holes is the channel's valence edge less the insulator's, and that for electrons is the insulator's conduction edge less the channel's. By our own rule, the glass's valence edge passes over one filled level for every 20 anions, which in oxides usually puts it 0.2 to 0.7 eV under the highest, and with nitrogen can put it further. Its conduction edge passes over up to as many empty levels that are spread over fewer than ten atoms.", "run_times": ["r²SCAN and HSE06 on the channel's crystal in our DFT code (8 atoms): 46 s on 16 vCPUs (Intel Xeon).", "melt, quench and vibrations of the glass with PET-MAD, 6 runs (116 atoms): 2,373 to 3,043 s each on 4 vCPUs (AMD EPYC).", "r²SCAN relaxation of the glass in our DFT code, 6 runs (116 atoms): 282 to 1,093 s each on 16 vCPUs (AMD EPYC, Intel Xeon).", "levels of the glass in our DFT code, once with HSE06 and twice with dielectric-dependent PBE0, 6 runs (116 atoms): 269 to 482 s each on 16 vCPUs (AMD EPYC, Intel Xeon).", "melt and quench of the insulator on the channel with PET-MAD, 10 runs (243 atoms): 839 to 1,523 s each on 16 vCPUs (AMD EPYC, Intel Xeon).", "r²SCAN relaxation of the stack in our DFT code, 10 runs (243 atoms): 170 to 645 s each on 16 vCPUs (AMD EPYC, Intel Xeon)."]}